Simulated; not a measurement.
{"formula": "CrMoO4", "space_group": "C2/c", "property": "magnetic ordering temperature, exchange couplings and magnons", "method": {"name": "r²SCAN+U (U = 1 eV on Cr and 2.7 eV on Mo) fit to collinear orders' energies, with a classical Monte Carlo", "program": "The DFT code and UppASD 6.0.2", "known_error": "On oxides and fluorides with a U it was mostly too low, and came within a quarter of the measured ordering temperature for 7 of 9 in our first test but only 1 of 11 in a second, where it gave 0.1 to 2 times the measured one, and it was far too high for a ferromagnetic iodide."}, "notes": ["These values belong to the calculated collinear order, which may well not be the real one, and another order would have others.", "The couplings are from the energies of collinear orders, with the relaxed crystal held. 20 runs were made, in cells of up to 24 atoms. The k-meshes have 60 to 135 points.", "The model leaves out anisotropy, which can hold a collinear order against a small gain.", "The Curie–Weiss temperature is much rougher than an ordering temperature, and can have the wrong sign where couplings compete.", "A coupling's neighbours are the number of such pairs that an atom of its first site has, on average.", "With the same couplings, quantum spins S would have mean-field and Curie–Weiss temperatures (S + 1)/S times as large as these classical ones.", "With a U the couplings and magnons may still be too strong. Classical spins order too low, which can hide that in the temperature.", "The remaining notes are on the crystal's structure and ground state.", "In our tests on oxides, the gap in r²SCAN with a U missed measured ones by 0.5 eV on average, and was about as often too wide as too narrow.", "r²SCAN+U can choose the wrong magnetic order, or give one to a crystal that really has none."], "structure": {"cell": {"a": 10.797, "b": 6.127, "c": 4.75, "beta": 113.35}, "sites": [["Cr", "4c", 0.25, 0.25, 0], ["Mo", "4e", 0, 0.1855, 0.25], ["O", "8f", 0.1048, 0.0956, 0.6562], ["O", "8f", 0.1206, 0.3511, 0.1868]], "relaxed_in": "r²SCAN+U (U = 1 eV on Cr and 2.7 eV on Mo)", "starting_structure": "a calculated one from the Open Quantum Materials Database"}, "values": {"curie_temperature_K": null, "mean_field_temperature_K": null, "curie_weiss_temperature_K": 35, "model_keeps_the_order": false, "magnon_bandwidth_meV": null, "mean_spins_with_what_they_induce_μB": {"Cr": 4.0}, "chief_couplings": [{"pair": "Cr–Cr", "distance_Å": 3.88, "neighbours": 4, "J_meV": 1.15}, {"pair": "Cr–Cr", "distance_Å": 4.75, "neighbours": 2, "J_meV": 0.86}, {"pair": "Cr–Cr", "distance_Å": 4.96, "neighbours": 2, "J_meV": -1.59}, {"pair": "Cr–Cr", "distance_Å": 6.13, "neighbours": 2, "J_meV": 0.11}, {"pair": "Cr–Cr", "distance_Å": 6.21, "neighbours": 2, "J_meV": 0.98}, {"pair": "Cr–Cr", "distance_Å": 6.21, "neighbours": 2, "J_meV": 0.53}, {"pair": "Cr–Cr", "distance_Å": 6.38, "neighbours": 2, "J_meV": -0.15}, {"pair": "Cr–Cr", "distance_Å": 6.38, "neighbours": 2, "J_meV": -0.1}, {"pair": "Cr–Cr", "distance_Å": 6.7, "neighbours": 2, "J_meV": 1.59}, {"pair": "Cr–Cr", "distance_Å": 7.75, "neighbours": 2, "J_meV": 0.04}]}, "ground_state": {"method": "r²SCAN+U", "program": "dft", "energy_above_hull_meV_per_atom": 211, "magnetic_order": "ferromagnetic"}, "notes_on_the_results": {"notes": ["They are fitted to E = −Σ J e·e over pairs of unit vectors, so a positive J favours parallel spins. There are 10 couplings, out to 7.8 Å, which take in those of longer bonds. The fit has no separate term for 3 bonds within that reach, the shortest at 7.03 Å, so their couplings are either missing or taken in by others. The fit misses the energies by 0.01 meV per spin, where those energies span 8.7 meV per spin.", "All of one atom's couplings add up to: Cr +9.17 meV.", "Cooled in UppASD, the model ends in a spiral with a period of about 18 Å, 0.26 meV per spin below this order. That gain is 5.3% of the cooled state's energy. In that state the Cr–Cr pairs at 4.96 Å that are parallel in this order have a mean cosine of +0.15, and the Cr–Cr pairs at 6.21 Å that are parallel in this order have a mean cosine of +0.62.", "In a classical Monte Carlo (UppASD) the cooled state orders at 24 K, against 37 K in mean field. Since that state isn't the collinear order that was calculated, neither of its temperatures is given as a value.", "The remaining notes are on the crystal's structure and ground state.", "The crystal lies 211 meV per atom above another structure of this formula, one from the Materials Project in space group Cmmm."]}, "run_times": {"this_property": ["r²SCAN+U single point, 19 runs (spin-polarised): from 12 s (12 atoms, 135 k-points) to 41 s (24 atoms, 72 k-points) on 16 vCPUs (Intel Xeon), summing to 8.5 min.", "r²SCAN+U single point (12 atoms, 135 k-points, spin-polarised): 24 s on 4 vCPUs (Intel Xeon).", "UppASD, classical Heisenberg Monte Carlo temperature scan with the model's ground state (2 spins and 22 couplings per cell, supercells of some thousands of spins): 21 s on 16 vCPUs (Intel Xeon).", "Together these used 2.4 vCPU-hours."]}}